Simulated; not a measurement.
{"formula": "EuCd2P2", "space_group": "P-3m1", "property": "relaxed structure and ground state", "method": {"name": "r²SCANh", "program": "our DFT code", "in_general": "The crystal is relaxed with density functional theory in our DFT code, a plane-wave PAW code, using r²SCANh, a hybrid of r²SCAN with a tenth of exact exchange, with spin. DFT starts from a learned potential's guess (PET-MAD or PET-OMat) where that lies near the starting structure, and from the starting structure too where the guess goes far. A few collinear magnetic orders are tried wherever a moment survives, and the relaxation keeps the starting symmetry unless such an order lowers it. All this is at 0 K, for perfectly ordered crystals, without zero-point energy, spin–orbit coupling, a Hubbard U or long-range dispersion forces. Here r²SCAN relaxes each crystal first and searches its magnetic orders. r²SCANh then relaxes it again on a coarser k-mesh, and its energy is corrected to the usual mesh by the change that r²SCAN shows between the two. That leaves an error of about 2 meV per atom in an insulator, and up to 20 in a metal. Where both functionals give a crystal no moments and a gap of over 0.15 eV, and r²SCAN shows that the coarser mesh displaces its structure, that is corrected in the same way.", "caveats": ["With divalent europium a hybrid's gap can depend on the code. In HSE06, on the same structures of 18 such crystals, VASP's gap was 6 to about 75% narrower than that of our DFT code, with a median of 13%. The difference was mostly about 0.2 eV, so it matters most in narrow gaps. Our DFT code is probably nearer to HSE06's own result, since its all-electron and PAW gaps agreed within 3% in three such crystals, though no independent code has confirmed that."]}, "notes": ["Eu's 4f electrons are in the valence. Functionals often place such levels poorly, and we haven't tested r²SCANh on them."], "caution": "Some of these results are doubtful; see the notes after them.", "structure": {"cell": {"a": 4.332, "c": 7.164}, "sites": [["Eu", "1a", 0, 0, 0], ["Cd", "2d", "1/3", "2/3", 0.363], ["P", "2d", "1/3", "2/3", 0.7508]], "relaxed_in": "r²SCANh", "starting_structure": "a calculated one from the Materials Project", "before_relaxation": {"space_group": "P-3m1", "cell": {"a": 4.34, "c": 7.133}, "sites": [["Eu", "1a", 0, 0, 0], ["Cd", "2d", "1/3", "2/3", 0.3616], ["P", "2d", "1/3", "2/3", 0.753]]}}, "values": {"volume_Å3_per_atom": 23.28, "density_g_per_cm3": 6.26, "formation_energy_eV_per_atom": -0.775, "band_gap_eV": 0.79, "least_direct_gap_eV": 0.79, "magnetic_order": "ferromagnetic", "net_spin_moment_μB_per_formula_unit": 7.0, "largest_atomic_spin_moment_μB": 6.89}, "notes_on_the_results": {"notes": ["Relaxed EuCd₂P₂: space group P-3m1, 5 atoms in the primitive cell, 23.28 Å³ per atom, 6.26 g/cm³", "Neighbours: Eu has 6 P at 3.07 Å and 6 Cd at 3.61 Å [EuP₆ octahedron]. Cd has 4 P (3 at 2.63 and 1 at 2.78 Å), 3 Cd at 3.18 Å and 3 Eu at 3.61 Å [CdP₄ tetrahedron]. P has 4 Cd (3 at 2.63 and 1 at 2.78 Å) and 3 Eu at 3.07 Å.", "Formation energy: −0.775 eV per atom, from distorted bcc Eu (space group Cmme, antiferromagnetic in the lowest state that our search found in r²SCANh), hcp Cd (space group P6_3/mmc) and black P (space group Cmce; measured enthalpies usually start from red P or else from white P, which lies higher).", "Magnetism: undecided, since r²SCANh can't rank its best parallel and opposed orders. The results here are for the one that is ferromagnetic, with a net moment of 7.00 μB per formula unit (μ₀M = 0.701 T). The moments within atomic spheres, whose radii are about 0.4 of each atom's shortest bond and so grow with it, are Eu 6.89 μB. r²SCAN searched the magnetic orders from five collinear starts, and its best with opposed spins was then relaxed in r²SCANh too. In r²SCANh that lies 0.4 meV per Eu above parallel spins, which is too little to rank them. In r²SCAN itself, the best order with opposed spins lies 1.8 meV per Eu above parallel spins. The parallel state has little or no gap there.", "r²SCANh began from r²SCAN's result, and ran on a coarser k-mesh. r²SCAN makes this crystal a metal, unlike r²SCANh, so it can't correct the energy for that mesh, which may leave it off by a few meV per atom.", "r²SCAN had relaxed the crystal to 23.15 Å³ per atom.", "Band gap (r²SCANh): 0.79 eV, direct, at Γ. Both edges belong to the majority spin. On this structure r²SCAN has no gap."]}, "run_times": {"this_calculation": ["Our DFT code, r²SCAN single point, 10 runs (spin-polarised): from 7 s (5 atoms, 108 k-points) to 32 s (5 atoms, 972 k-points) on 4 vCPUs, summing to 2.0 min.", "Our DFT code, r²SCAN single point, 5 runs (spin-polarised): from 9 s (10 atoms, 160 k-points, light settings) to 13 s (10 atoms, 576 k-points) on 16 vCPUs (AMD EPYC), summing to 56 s.", "Our DFT code, r²SCAN relaxation (5 atoms, 450 k-points, spin-polarised, 5 steps): 8 s on 16 vCPUs (AMD EPYC).", "Our DFT code, r²SCANh single point, 3 runs (spin-polarised): from 20 s (5 atoms, 144 k-points) to 37 s (10 atoms, 72 k-points) on 16 vCPUs (AMD EPYC), summing to 77 s.", "Our DFT code, PBEsol+U single point, 6 runs (spin-polarised): from 4 s (10 atoms, 16 k-points) to 6 s (5 atoms, 36 k-points) on 4 vCPUs (AMD EPYC), summing to 28 s.", "Our DFT code, PBEsol+U search for the lowest filling of the orbitals, 3 runs (spin-polarised, light settings): from 5 s (5 atoms, 36 k-points) to 7 s (10 atoms, 16 k-points) on 4 vCPUs (AMD EPYC), summing to 18 s.", "Our DFT code, r²SCANh single point, 3 runs (spin-polarised): from 54 s (5 atoms, 196 k-points) to 1.8 min (10 atoms, 72 k-points) on 16 vCPUs (AMD EPYC), summing to 3.8 min.", "Our DFT code, r²SCANh relaxation, 2 runs (spin-polarised, 4 steps): 41 s (5 atoms, 144 k-points) and 92 s (10 atoms, 72 k-points) on 16 vCPUs (AMD EPYC).", "Our DFT code, r²SCAN single point with band energies, 2 runs (5 atoms, 972 k-points, spin-polarised): 15 s (bands at 238 k-points) and 15 s (bands at 777 k-points) on 16 vCPUs (AMD EPYC).", "Our DFT code, r²SCAN single point with band energies, 2 runs (5 atoms, 972 k-points, spin-polarised): 14 s (bands at 4 k-points) and 14 s (bands at 9 k-points) on 4 vCPUs (AMD EPYC).", "Our DFT code, r²SCANh single point with band energies, 2 runs (5 atoms, 196 k-points, bands at 4 k-points, spin-polarised): 21 to 33 s each on 16 vCPUs (AMD EPYC).", "Our DFT code, r²SCANh single point with band energies (5 atoms, 196 k-points, bands at 4 k-points, spin-polarised): 66 s on 16 vCPUs (AMD EPYC).", "Together these used 3.1 vCPU-hours."]}}